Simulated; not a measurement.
{"material": "ZrNBr on WSi₂N₄", "family": "stacked monolayers of unlike semiconductors", "design": {"first": "WSi2N4", "second": "ZrNBr"}, "what": "The band offsets of one monolayer on another. The barrier for an electron is the second sheet's conduction edge less the first's, and for a hole the first's valence edge less the second's. Where a sheet's two faces are of different elements, the one named last faces the other sheet. A polar sheet's free structure may be given either way up. No sheet's stability was tested. Structures are Cartesian, in Å.", "method": "Each free sheet is relaxed in r²SCAN+rVV10 within its structure type, after a rough relaxation in PBEsol. Its band edges against the vacuum are HSE06's, with r²SCAN's shift by spin–orbit coupling. A slightly strained common cell, relaxed in r²SCAN+rVV10, adds the dipole that joining makes. It stands for a twisted or incommensurate stack, on which the spacing and binding depend. The sheets' mixing of states and screening of each other are left out, as are excitons, and an alloy is one ordered cell. All is in VASP, without spin polarisation.", "check_against_measurements": {"summary": "No barrier for electrons was scored against a measurement in this family. Five between dichalcogenides of Mo, W or Pt were missed by 0.07 eV on average (Baranowski 2017, Li 2021, Catanzaro 2023, Zhao 2024, Zhang 2025). The one that was found for another sheet, from MoS₂ into BN, is converted from two measurements for holes that disagree (Xing 2020, Huberich 2026), and the calculation is 1.3 eV under their mean. The barrier for holes failed its check, mostly through doubtful measurements that it missed by up to 2.8 eV, as from WSe₂ into SnS₂ (Zribi 2019). It was 0.4 to 0.5 eV too small into BN from three dichalcogenides (Ulstrup 2019, Sushko 2020, Magorrian 2022), and 0.4 too large from MoSe₂ into PbI₂ (Xiao 2020). From WS₂ into GaS it is 0.97 eV, against 0.58 for stoichiometric GaS and 0.92 for a sulphur-poor film (Lu 2021). The least change below is a guess from those misses. No binding energy was checked.", "properties": {"barrier for electrons": {"bar": "unchecked", "least_change_taken_as_resolved": "0.6 eV"}}, "failed": {"barrier for holes": "an error in a change of 1.12 eV, against a bar of 0.35 and 1.07 for predicting no change, mostly through three doubtful measurements among nine"}}, "first": {"name": "WSi2N4", "formula": "WSi2N4", "structure_type": "seven planes, like MoSi₂N₄", "edges_against_the_facing_vacuum_eV": {"r2SCAN": {"valence": -5.199, "conduction": -2.913}, "HSE06": {"valence": -5.583, "conduction": -2.824}, "HSE06_with_spin_orbit_shift": {"valence": -5.598, "conduction": -2.868}}, "edges_in_this_cell's_zone": ["Γ", "K"], "gap_eV": 2.73, "least_direct_gap_eV": 2.76, "vacuum_rise_from_far_to_facing_side_eV": 0.0, "before_relaxing": {"symbols": ["N", "Si", "N", "W", "N", "Si", "N"], "cell": [[2.9484, 0.0, 0.0], [-1.4742, 2.553389, 0.0], [0.0, 0.0, 21.318539]], "positions": [[1.4742, 0.85113, 7.0], [0.0, 1.70226, 7.643982], [0.0, 1.70226, 9.463982], [0.0, 0.0, 10.659269], [0.0, 1.70226, 11.854557], [0.0, 1.70226, 13.674557], [1.4742, 0.85113, 14.318539]]}, "relaxed": {"symbols": ["N", "Si", "N", "W", "N", "Si", "N"], "cell": [[2.895136, 0.0, 0.0], [-1.447568, 2.507261, 0.0], [0.0, 0.0, 20.969224]], "positions": [[1.447568, 0.835754, 7.0], [0.0, 1.671507, 7.492922], [0.0, 1.671507, 9.227917], [0.0, -0.0, 10.484612], [0.0, 1.671507, 11.741307], [0.0, 1.671507, 13.476302], [1.447568, 0.835754, 13.969224]]}}, "second": {"name": "ZrNBr", "formula": "ZrNBr", "structure_type": "like β-ZrNCl", "edges_against_the_facing_vacuum_eV": {"r2SCAN": {"valence": -6.582, "conduction": -4.626}, "HSE06": {"valence": -6.989, "conduction": -4.391}, "HSE06_with_spin_orbit_shift": {"valence": -6.968, "conduction": -4.389}}, "edges_in_this_cell's_zone": ["0.15 Å⁻¹ from Γ", "K"], "gap_eV": 2.579, "least_direct_gap_eV": 3.064, "vacuum_rise_from_far_to_facing_side_eV": -0.0, "before_relaxing": {"symbols": ["Br", "Zr", "N", "N", "Zr", "Br"], "cell": [[3.62, 0.0, 0.0], [-1.81, 3.135012, 0.0], [0.0, 0.0, 20.678366]], "positions": [[1.81, 1.045004, 7.0], [0.0, 0.0, 9.039183], [-0.0, 2.090008, 9.489183], [0.0, 0.0, 11.189183], [-0.0, 2.090008, 11.639183], [1.81, 1.045004, 13.678366]]}, "relaxed": {"symbols": ["Br", "Zr", "N", "N", "Zr", "Br"], "cell": [[3.643729, 0.0, 0.0], [-1.821864, 3.155562, 0.0], [0.0, 0.0, 20.557215]], "positions": [[1.821864, 1.051854, 7.0], [0.0, -0.0, 8.977796], [0.0, 2.103708, 9.415787], [0.0, -0.0, 11.141428], [0.0, 2.103708, 11.579419], [1.821864, 1.051854, 13.557215]]}}, "alignment": "type II, with electrons in ZrNBr and holes in WSi₂N₄, 1.24 eV apart", "barriers_from_first_into_second_eV": {"electron": -1.491, "hole": 1.34}, "stack": {"principal_strains": [[-0.024, -0.024], [0.0259, 0.0259]], "spacing_A": 3.371, "rigid_binding_meV_per_A2": 17.44, "rise_of_second_sheet_by_the_dipole_eV": 0.03, "before_relaxing": {"symbols": ["N", "Si", "N", "W", "N", "Si", "N", "N", "Si", "N", "W", "N", "Si", "N", "N", "Si", "N", "W", "N", "Si", "N", "N", "Si", "N", "W", "N", "Si", "N", "N", "Si", "N", "W", "N", "Si", "N", "N", "Si", "N", "W", "N", "Si", "N", "N", "Si", "N", "W", "N", "Si", "N", "Br", "Zr", "N", "N", "Zr", "Br", "Br", "Zr", "N", "N", "Zr", "Br", "Br", "Zr", "N", "N", "Zr", "Br", "Br", "Zr", "N", "N", "Zr", "Br"], "cell": [[7.475952, 0.0, 0.0], [3.737975, 6.474365, 0.0], [0.0, 0.0, 30.694439]], "positions": [[8.009948, 5.857759, 7.0], [7.475952, 4.316243, 7.492922], [7.475952, 4.316243, 9.227917], [9.077941, 4.624546, 10.484612], [7.475952, 4.316243, 11.741307], [7.475952, 4.316243, 13.476302], [8.009948, 5.857759, 13.969224], [5.873962, 4.00794, 7.0], [5.339966, 2.466425, 7.492922], [5.339966, 2.466425, 9.227917], [6.941955, 2.774728, 10.484612], [5.339966, 2.466425, 11.741307], [5.339966, 2.466425, 13.476302], [5.873962, 4.00794, 13.969224], [3.737975, 2.158122, 7.0], [3.20398, 0.616606, 7.492922], [3.20398, 0.616606, 9.227917], [4.805969, 0.924909, 10.484612], [3.20398, 0.616606, 11.741307], [3.20398, 0.616606, 13.476302], [3.737975, 2.158122, 13.969224], [1.601989, 0.308303, 7.0], [4.805969, 5.241153, 7.492922], [4.805969, 5.241153, 9.227917], [6.407958, 5.549456, 10.484612], [4.805969, 5.241153, 11.741307], [4.805969, 5.241153, 13.476302], [1.601989, 0.308303, 13.969224], [3.203979, 4.932849, 7.0], [2.669983, 3.391334, 7.492922], [2.669983, 3.391334, 9.227917], [4.271972, 3.699637, 10.484612], [2.669983, 3.391334, 11.741307], [2.669983, 3.391334, 13.476302], [3.203979, 4.932849, 13.969224], [8.543944, 3.083031, 7.0], [8.009949, 1.541516, 7.492922], [8.009949, 1.541516, 9.227917], [2.135986, 1.849819, 10.484612], [8.009949, 1.541516, 11.741307], [8.009949, 1.541516, 13.476302], [8.543944, 3.083031, 13.969224], [6.407958, 1.233212, 7.0], [9.611938, 6.166062, 7.492922], [9.611938, 6.166062, 9.227917], [0.0, 0.0, 10.484612], [9.611938, 6.166062, 11.741307], [9.611938, 6.166062, 13.476302], [6.407958, 1.233212, 13.969224], [2.178988, 1.249061, 23.694439], [2.178988, 3.407183, 21.716643], [4.047976, 2.328122, 21.278652], [2.178988, 3.407183, 19.553011], [4.047976, 2.328122, 19.11502], [2.178988, 1.249061, 17.137224], [5.916964, 1.249061, 23.694439], [5.916964, 3.407183, 21.716643], [7.785952, 2.328122, 21.278652], [5.916964, 3.407183, 19.553011], [7.785952, 2.328122, 19.11502], [5.916964, 1.249061, 17.137224], [4.047976, 4.486244, 23.694439], [0.31, 0.17, 21.716643], [5.916964, 5.565304, 21.278652], [0.31, 0.17, 19.553011], [5.916964, 5.565304, 19.11502], [4.047976, 4.486244, 17.137224], [7.785952, 4.486244, 23.694439], [4.047976, 0.17, 21.716643], [9.65494, 5.565304, 21.278652], [4.047976, 0.17, 19.553011], [9.65494, 5.565304, 19.11502], [7.785952, 4.486244, 17.137224]]}, "relaxed": {"symbols": ["N", "Si", "N", "W", "N", "Si", "N", "N", "Si", "N", "W", "N", "Si", "N", "N", "Si", "N", "W", "N", "Si", "N", "N", "Si", "N", "W", "N", "Si", "N", "N", "Si", "N", "W", "N", "Si", "N", "N", "Si", "N", "W", "N", "Si", "N", "N", "Si", "N", "W", "N", "Si", "N", "Br", "Zr", "N", "N", "Zr", "Br", "Br", "Zr", "N", "N", "Zr", "Br", "Br", "Zr", "N", "N", "Zr", "Br", "Br", "Zr", "N", "N", "Zr", "Br"], "cell": [[7.475952, 0.0, 0.0], [3.737975, 6.474365, 0.0], [0.0, 0.0, 30.867931]], "positions": [[8.009794, 5.857694, 7.000034], [7.475707, 4.316302, 7.523096], [7.475656, 4.316386, 9.253259], [9.077303, 4.624571, 10.532821], [7.475801, 4.316279, 11.813338], [7.476037, 4.316499, 13.54478], [8.010531, 5.859066, 14.065462], [5.873814, 4.008228, 7.000062], [5.339745, 2.466687, 7.522923], [5.340066, 2.46701, 9.253441], [6.942042, 2.775129, 10.532923], [5.339288, 2.467512, 11.811854], [5.339956, 2.467533, 13.542266], [5.873642, 4.00807, 14.068062], [3.737732, 2.158194, 7.001253], [3.203873, 0.616584, 7.522911], [3.203968, 0.61612, 9.253467], [4.805738, 0.925496, 10.532191], [3.204151, 0.617122, 11.812553], [3.204244, 0.616966, 13.54345], [3.738367, 2.158694, 14.067648], [1.601877, 0.308456, 7.000427], [4.805954, 5.241437, 7.523033], [4.80571, 5.241102, 9.253446], [6.407875, 5.549177, 10.533377], [4.805882, 5.240192, 11.811991], [4.805468, 5.24053, 13.54217], [1.601208, 0.307394, 14.062183], [3.203785, 4.932866, 7.000397], [2.669565, 3.391416, 7.52279], [2.669308, 3.391553, 9.253298], [4.271411, 3.699717, 10.532299], [2.669536, 3.390795, 11.81237], [2.669259, 3.39097, 13.54323], [3.202369, 4.933894, 14.060383], [8.543496, 3.083182, 7.0], [8.009492, 1.541736, 7.522914], [8.009974, 1.541539, 9.253219], [2.136249, 1.849729, 10.532081], [8.011194, 1.542074, 11.810642], [8.010761, 1.541396, 13.540192], [8.543881, 3.082004, 14.066626], [6.407582, 1.233419, 7.00041], [9.611719, 6.165906, 7.522939], [9.611676, 6.166374, 9.253292], [-1.8e-05, 1.1e-05, 10.532463], [9.610849, 6.166236, 11.80998], [9.611382, 6.166454, 13.539204], [6.409009, 1.233204, 14.055758], [2.17889, 1.248425, 23.867906], [2.179641, 3.406746, 21.919896], [4.048279, 2.32769, 21.503134], [2.179398, 3.408163, 19.799901], [4.049177, 2.328009, 19.383276], [2.180678, 1.251398, 17.433525], [5.916884, 1.248448, 23.86793], [5.917625, 3.406778, 21.920124], [7.78657, 2.327689, 21.50337], [5.918191, 3.40772, 19.800635], [7.787059, 2.328545, 19.38325], [5.912485, 1.248832, 17.438777], [4.047786, 4.485624, 23.867904], [0.310752, 0.169491, 21.919931], [5.916937, 5.564951, 21.503461], [0.310767, 0.170295, 19.799495], [5.917904, 5.565002, 19.382972], [4.050473, 4.484598, 17.434717], [7.785877, 4.485603, 23.867931], [4.048338, 0.169425, 21.920074], [9.655401, 5.56523, 21.503403], [4.047899, 0.169369, 19.800368], [9.65579, 5.565677, 19.383465], [7.784805, 4.483927, 17.432896]]}}, "run_times": ["r²SCAN+rVV10 relaxation of a free sheet in VASP, on 11×11 k-points (7 atoms): 219 s on 16 vCPUs (AMD EPYC).", "r²SCAN and HSE06 bands of a free sheet in VASP, on 18×18 k-points, 2 runs (6 to 7 atoms): 476 to 741 s each on 16 vCPUs (Intel Xeon).", "r²SCAN bands of a free sheet with spin–orbit coupling in VASP, on 36×36 k-points, 2 runs (6 to 7 atoms): 809 to 925 s each on 16 vCPUs (AMD EPYC).", "r²SCAN+rVV10 relaxation of a free sheet in VASP, on 9×9 k-points (6 atoms): 498 s on 16 vCPUs (Intel Xeon).", "r²SCAN+rVV10 search for the stack's spacing in VASP, on 3×3 k-points (73 atoms): 1,953 s on 16 vCPUs (AMD EPYC).", "r²SCAN+rVV10 relaxation of the stack in VASP, on 3×3 k-points (73 atoms): 2,944 s on 16 vCPUs (AMD EPYC).", "r²SCAN+rVV10 energy and dipole of the stack in VASP, on 3×3 k-points (73 atoms): 530 s on 16 vCPUs (AMD EPYC).", "r²SCAN+rVV10 energy and dipole of the stack's lower sheet in VASP, on 3×3 k-points (49 atoms): 625 s on 16 vCPUs (AMD EPYC).", "r²SCAN+rVV10 energy and dipole of the stack's upper sheet in VASP, on 3×3 k-points (24 atoms): 304 s on 16 vCPUs (Intel Xeon)."]}